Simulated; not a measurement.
{"formula": "Li3Ni(PO4)2", "space_group": "C2/m", "property": "a calculation that gave no result", "of": {"calculation": "magnetocrystalline anisotropy", "settings": {"functional": "r2SCAN", "self-consistent": false}}, "method": {"name": "magnetocrystalline anisotropy, for the crystal as relaxed in r²SCAN+U (U = 2.4 eV on Ni)", "program": "dft"}, "notes": ["The remaining notes are on the crystal's structure and ground state.", "r²SCAN+U can choose the wrong magnetic order, or give one to a crystal that really has none."], "caution": "The crystal's structure or ground state is in some doubt; see the notes after the results.", "structure": {"cell": {"a": 8.039, "b": 5.364, "c": 6.163, "beta": 90.02}, "sites": [["Li", "2a", 0, 0, 0], ["Li", "4i", 0.3236, 0, 0.765], ["Ni", "2c", 0, 0, 0.5], ["P", "4i", 0.3531, 0, 0.2623], ["O", "4i", 0.2425, 0, 0.4658], ["O", "4i", 0.2489, 0, 0.0578], ["O", "8j", 0.0305, 0.2683, 0.7348]], "relaxed_in": "r²SCAN+U (U = 2.4 eV on Ni)", "starting_structure": "a calculated one from the Alexandria database"}, "ground_state": {"method": "r²SCAN+U", "program": "dft", "energy_above_hull_meV_per_atom": 75, "magnetic_order": "ferromagnetic"}, "notes_on_the_results": {"notes": ["The anisotropy is not settled, since the spins' response to spin–orbit coupling could not be solved.", "The remaining notes are on the crystal's structure and ground state.", "The ground state's Fermi level lies about 0.5 eV below a gap of about 3.1 eV, with 1 hole between them for every 14 atoms.", "The crystal comes out as a metal with its U, which suits insulators: a U favours moments, and an order of charges or orbitals that would open a gap can be missed."]}, "run_times": {"this_calculation": ["r²SCAN single point with force-theorem magnetic anisotropy, stopped by an error (14 atoms, 320 k-points, spin-polarised): 43 s on 16 vCPUs (Intel Xeon)."]}}